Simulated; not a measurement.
{"formula": "Ca2GeO4", "space_group": "P2_1/c", "property": "band gap", "method": {"name": "HSE06, without phonons or spin–orbit coupling, but for the values that name the coupling", "program": "dft", "known_error": "In our tests on crystals other than halides to which it gave 4 to 6 eV, HSE06 missed 14 measured band gaps by 0.4 eV on average, nearly always too narrow, and 28 edges of absorption by as much, either way."}, "structure": {"cell": {"a": 5.653, "b": 6.886, "c": 10.444, "beta": 116.07}, "sites": [["Ca", "4e", 0.0066, -0.0008, 0.2952], ["Ca", "4e", 0.2828, 0.6519, 0.5641], ["Ge", "4e", 0.3587, 0.2162, 0.5821], ["O", "4e", 0.1399, 0.1613, 0.1352], ["O", "4e", 0.2662, 0.5247, 0.0485], ["O", "4e", 0.2921, 0.1564, 0.9224], ["O", "4e", 0.3093, 0.7407, 0.7946]], "relaxed_in": "r²SCAN", "starting_structure": "a guess, made by putting other elements into another crystal's structure, and relaxing or resizing it with learned potentials"}, "values": {"band_gap_eV": 5.54, "gap_type": "direct", "valence_top_at": "Γ", "conduction_bottom_at": "Γ", "least_direct_gap_eV": 5.54, "band_gap_with_spin_orbit_eV": 5.54}, "ground_state": {"method": "r²SCAN", "program": "dft", "energy_above_hull_meV_per_atom": 42, "band_gap_eV": 4.48, "magnetic_order": "none"}, "notes_on_the_results": {"notes": ["Spin–orbit coupling doesn't change the gap in r²SCAN on this structure, and so is taken not to change HSE06's.", "The remaining notes are on the crystal's structure and ground state.", "The crystal lies 42 meV per atom above another structure of this formula, a measured one (COD 2104154) in space group Pnma."]}, "run_times": {"this_property": ["HSE06 single point with band energies (28 atoms, 18 k-points, bands at 6 k-points): 24 s on 16 vCPUs (AMD EPYC).", "r²SCAN+SOC single point with band energies (28 atoms, 30 k-points, with a search for the band edges over many further k-points): 25 s on 16 vCPUs (AMD EPYC).", "Together these used 13 vCPU-minutes.", "Of these, the runs added for a study of the band edges with spin–orbit coupling (methods run: r²SCAN+SOC) used 6.7 vCPU-minutes.", "A calculation may also rest on runs that weren't added for it."]}}